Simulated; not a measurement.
{"title": "A matched pair for the selective deposition of Ru: RuO₄, with hexyne as the inhibitor, on Cu(111) and on SiOCH", "precursor": "RuO₄ [ruthenium tetroxide]", "inhibitor": "hexyne [3-hexyne]", "co-reactant": "H₂ [hydrogen]", "series": ["Selective deposition: each precursor, after hexyne [3-hexyne], on two surfaces. The first is bare Cu(111), and the second is methylated amorphous SiO₂ (a model of SiOCH), with 2.8 Si–CH₃ and 1.4 OH per nm²", "Selective deposition: RuO₄ [ruthenium tetroxide], after each inhibitor, on two surfaces. The first is bare Cu(111), and the second is methylated amorphous SiO₂ (a model of SiOCH), with 2.8 Si–CH₃ and 1.4 OH per nm²"], "method": "Plane-wave PAW DFT, on periodic slabs. Learned potentials quenched any glass and proposed the poses and paths, and r²SCAN+rVV10 refined the lowest, so it gives the structures, bond lengths and charges. The other functionals' energies are single points on those structures, with hybrids only where the slab has a gap. A lower pose or path may exist, and only a few sorts of first reaction were searched. On a layer those were up to three sorts at what is left of the surface, and one attack on the inhibitor.", "known_errors": "Such calculations failed our test of whether they predict a measured selectivity. A kinetic rule, which we fixed beforehand, turned their energies into a call of growth on one surface, on the other, or with no selectivity. It was right for 22 of 50 published cases (44%), where always saying “no selectivity” is right for 25. Of the 25 selective cases it got 6 and had 3 backwards, and it called 9 of the other 25 selective. Where all the functionals agreed it was right for 19 of 38. On 24 further cases it got 11, as does that same guess. This tests the slabs, the energies and that rule together, and says nothing of any one energy's accuracy. The simpler comparisons of rates that are given here weren't tested themselves, and neither they nor the methods' agreement should be read as a forecast of whether or where a film grows. Each surface is one small, ideal patch, which is taken to stay as it is. A rate is that of the most reactive site that was found, however scarce, so a face with few such sites can seem as reactive as one with many. Steps, grain boundaries, dirt, later reactions, the precursor's decomposition in the gas and the growth of nuclei are left out, so a ratio of first steps' rates isn't a film's selectivity. This method's transition states missed our check against measurements: r²SCAN+rVV10 put 18 of 19, mostly of small molecules on silicon and metals, lower against the gas than experiments do, and was off by 0.38 eV on average (76% of their mean size, or 3.7 decades in a rate at 250 °C), and rev-vdW-DF2 by 0.30 eV (59%). A second check judged r²SCAN+rVV10's mean errors by pass marks that we fixed beforehand. Its measurements are mostly of small molecules, and its desorptions mostly of weakly bound ones, near 200 K. The 55 free-energy barriers to desorption from metals were 22% off, mostly too high, which passes, but is no better than guessing one value for all (rev-vdW-DF2 was 30% off, mostly too low, and misses). Without Au and Ag r²SCAN+rVV10's error is 32%, which would miss. The 31 on bare oxides and graphite were 18% off, which passes (rev-vdW-DF2 was 29% off, and misses). The 20 prefactors of desorption were 1.5 decades off, mostly too high, which only just passes, but is no better than guessing one value for all. The 16 free-energy barriers to a first reaction on metals were 26% off, mostly too low, which misses (rev-vdW-DF2 was 26% off, mostly too low, and misses). The 14 free-energy barriers to a layer's decomposition on metals were 51% off, mostly too high, which misses, and is no better than guessing one value for all (rev-vdW-DF2 was 50% off, and misses). The worst was four times too high, in a perfect layer that left its fragments no free site, and 3 more layers gave no value. The 10 chances that a precursor reacts at a collision were 4.2 decades off, too high in 8, which misses, and is no better than guessing one value for all (rev-vdW-DF2 was 4.0 decades off, too high in 8, and misses). About half of those references are our estimates from the dose that saturates a face, whereas the calculation is for its best site. The 12 chances that H₂ or CH₄ reacts at a collision with a metal were 1.6 decades off, too high in 12, which passes (rev-vdW-DF2 was 1.0 decades off, too high in 10, and passes). The 43 full layers' densities were 27% off, which misses. On metals the outcome was right for 42 of 43 molecules that react on heating, and 18 of 27 that leave whole, which misses. Another 5 of its slowest cases hadn't ended. No rate was checked for a precursor of Mo, Ru or Hf, on a native oxide, or for any precursor on a layer. The SiOCH slab may not be in its lowest form. ", "definitions": "Energies are electronic ones, in eV, with no zero-point term. A binding energy, a top and a reaction energy count from the surface and the molecule apart, and are negative where they lie lower. A reaction's top is its highest saddle, or what stands in for one, and its products may lie higher still. Its barrier is that top above the whole molecule's bound state, as it's given. No barrier was searched between that state and the gas or a path's start, so the desorption barrier is taken as the binding's size. A reaction's values are those of the site where its path was followed, and its product may lie lower at another. A table of the fastest reaction's rates takes each method's own fastest at each temperature. But on a layer each reaction's way in from the gas was followed too, and gives the top where it's the harder step. A layer's loss counts from the intact layer, with any co-reactant apart. It's that of one of the better-held molecules, so a weaker one may go sooner, and the last ones later. A method that has no value for it is given r²SCAN+rVV10's in the fates. Those and the uptakes are a freshly dosed layer's, before any co-reactant. A star marks what is bound to the surface, and ·H a molecule or ligand that has taken up a hydrogen.", "rates": {"about": "Rates are by transition-state theory, from each named method's energies on r²SCAN+rVV10's structures, with a value for each temperature. The spread is the range of the methods' logarithms. rev-vdW-DF2 and optB88-vdW are close kin, so their agreement shows little. Gases are ideal, with their translation, rigid rotation, symmetry number and spin. Calculated vibrations are r²SCAN+rVV10's harmonic ones, of the whole molecule and of the surface's light atoms that it engages. A small imaginary one counts as real, and any under 50 cm⁻¹ is raised to that. Vibrations from the clean face are r²SCAN+rVV10's harmonic ones for the same sort of state without the inhibitor, so they leave out any entropy that crowding takes. Estimated vibrations come from a rule of ours, which turns a gas's rigid motions into soft vibrations and is fitted to calculated ones, so their prefactors are only typical ones. On 919 calculated states, most of them outside that fit, it misses the free energy's thermal part by 12% on average (about 13-fold in a rate at 280 °C), and by far more with bulky ligands, so it's shifted to match a like calculated state where there is one. Every site is taken to cover 0.2 nm², to match the calculated one, to ignore its neighbours and to trap each molecule that strikes it while it's empty. Desorption follows from that by detailed balance. “At once” marks a constant over kT/h, about 10¹³ s⁻¹, where this theory fails and no spread is given. A reaction's rate is how fast an unreacted site is converted for good, if that were its only reaction. A product can fall back until its by-product leaves, or until a further step uses it up, which is assumed to take a second. Only the time that a site spends unreacted is counted, so a rate can exceed that step's. A layer's group that leaves as a molecule counts as lost only once it's in the gas. An H atom that splits off an arriving molecule on a metal is assumed not to return. The rate includes the wait for a molecule, so it can't exceed the collisions, and methods that all reach that limit may still differ on the barrier. Tunnelling, other conformers and a weakly bound molecule's free gliding are left out, so the spread isn't the whole error. These are single steps on an ideal face, and not rates of growth.", "celsius": [150, 250, 350], "pressures_Pa": {"precursor": 10, "inhibitor": 100, "co-reactant": 100}}, "surfaces": {"Cu(111)": {"is": "bare Cu(111)", "work_function_eV": {"r²SCAN+rVV10": 4.93}}, "SiOCH": {"is": "methylated amorphous SiO₂ (a model of SiOCH), with 2.8 Si–CH₃ and 1.4 OH per nm²", "note": "This is one patch of 1.5 nm² of one glass, whose sites differ from each other and from other patches'. It has strained small rings, and hollows about 5 Å deep. Its methyls are all on top, where a real low-k film also has them inside, and often pores.", "slab's_band_edges_from_the_vacuum_eV": {"r²SCAN+rVV10": {"highest_filled": -7.73, "lowest_empty": -1.43}, "HSE06-D3(BJ)": {"highest_filled": -8.57, "lowest_empty": -1.24}}}}, "precursor_on_the_clean_surfaces": {"Cu(111)": {"cell": "0.88 nm², 64 atoms before the gas, 4×4 k-points and 540 eV", "whole_molecule": {"shortest_distances_Å": {"its O to the face's Cu": 1.97, "its Ru to the face's Cu": 2.66}, "its_most_stretched_bond": "Ru–O, by 14%", "bader_charge_of_the_bound_molecule_e": -1.94, "binding_energy_eV": {"r²SCAN+rVV10": -3.62, "rev-vdW-DF2": -2.58, "optB88-vdW": -2.7, "spread": "1.04 eV (29%)"}, "vibrations": "calculated", "desorption": {"log10_prefactor_per_second_at_250_C": 16.9, "log10_rate_constant_per_second": {"r²SCAN+rVV10": [-25.5, -17.4, -11.9], "rev-vdW-DF2": [-13.1, -7.3, -3.5], "optB88-vdW": [-14.5, -8.4, -4.4], "spread": [12.4, 10.1, 8.4]}}}, "fastest_reaction_by_r²SCAN+rVV10_at_250_C": {"equation": "RuO₄ → RuO₃* + O*", "doubts": ["Some of these results are doubtful; see the notes after them."], "sort": "scission of its Ru–O bond", "lengths_at_its_top_Å": {"Ru–O, parting": 2.71}, "bader_charge_of_the_gas's_atoms_at_its_end_e": -2.28, "barrier_eV": {"r²SCAN+rVV10": 0.81, "rev-vdW-DF2": 0.79, "optB88-vdW": 0.8, "spread": "0.02 eV (2%)"}, "top_eV": {"r²SCAN+rVV10": -2.81, "rev-vdW-DF2": -1.79, "optB88-vdW": -1.9, "spread": "1.02 eV (36%)"}, "reaction_energy_eV": {"r²SCAN+rVV10": -3.31, "rev-vdW-DF2": -2.19, "optB88-vdW": -2.28, "spread": "1.12 eV (34%)"}, "vibrations": "calculated", "log10_prefactor_per_second_at_250_C": 13.0, "notes_on_the_results": {"doubts": ["By r²SCAN+rVV10 at 250 °C its product mostly falls back, so its rate rests on the assumed further step, and would be higher if that is quicker, as when its parts move apart on the metal or one of them desorbs.", "One of its bonds parts where no saddle was located, so its saddle is that of another stage.", "Its reaction energy is that of a lower form of the product, to which no way was calculated."]}}, "log10_rate_of_the_fastest_reaction_per_site_per_second": {"r²SCAN+rVV10": [-3.0, -2.3, -1.9], "rev-vdW-DF2": [-3.9, -3.1, -2.5], "optB88-vdW": [-4.2, -3.3, -2.7], "spread": [1.2, 1.0, 0.8]}}, "SiOCH": {"cell": "1.45 nm², 109 atoms before the gas, 1×1 k-points and 540 eV", "doubts": ["Some of these results are doubtful; see the notes after them."], "whole_molecule": {"shortest_distances_Å": {"its O to the face's H": 2.04}, "bader_charge_of_the_bound_molecule_e": -0.03, "binding_energy_eV": {"r²SCAN+rVV10": -0.6, "rev-vdW-DF2": -0.48, "optB88-vdW": -0.69, "HSE06-D3(BJ)": -0.7, "ωB97M-V": -0.58, "spread": "0.22 eV (37%)"}, "vibrations": "calculated", "desorption": {"log10_prefactor_per_second_at_250_C": 15.4, "log10_rate_constant_per_second": {"r²SCAN+rVV10": [9.5, 10.7, 11.4], "rev-vdW-DF2": [11.0, 11.9, 12.5], "optB88-vdW": [8.5, 9.8, 10.7], "HSE06-D3(BJ)": [8.4, 9.8, 10.6], "ωB97M-V": [9.8, 10.9, 11.6], "spread": [2.6, 2.1, 1.9]}}}, "fastest_reaction_by_r²SCAN+rVV10_at_250_C": {"equation": "C–H* + RuO₄ → C–(RuO₄·H)*", "doubts": ["Some of these results are doubtful; see the notes after them."], "sort": "addition of the face's C–H to two of its oxo ligands", "lengths_at_its_top_Å": {"C–H, parting": 1.49, "H–O, forming": 1.12, "O–C, forming": 2.27}, "bader_charge_of_the_gas's_atoms_at_its_end_e": -1.21, "barrier_eV": {"r²SCAN+rVV10": 1.39, "rev-vdW-DF2": 1.3, "optB88-vdW": 1.37, "HSE06-D3(BJ)": 1.3, "ωB97M-V": 1.37, "spread": "0.09 eV (6%)"}, "top_eV": {"r²SCAN+rVV10": 0.78, "rev-vdW-DF2": 0.83, "optB88-vdW": 0.68, "HSE06-D3(BJ)": 0.6, "ωB97M-V": 0.79, "spread": "0.23 eV (29%)"}, "reaction_energy_eV": {"r²SCAN+rVV10": -1.36, "rev-vdW-DF2": -1.07, "optB88-vdW": -1.23, "HSE06-D3(BJ)": -2.16, "ωB97M-V": -2.54, "spread": "1.47 eV (108%)"}, "vibrations": "calculated", "log10_prefactor_per_second_at_250_C": 11.5, "notes_on_the_results": {"doubts": ["Its reaction energy is that of a lower form of the product, to which no way was calculated."]}}, "log10_rate_of_the_fastest_reaction_per_site_per_second": {"r²SCAN+rVV10": [-8.9, -7.2, -6.0], "rev-vdW-DF2": [-9.5, -7.7, -6.4], "optB88-vdW": [-7.7, -6.3, -5.2], "HSE06-D3(BJ)": [-6.7, -5.4, -4.5], "ωB97M-V": [-9.0, -7.3, -6.1], "spread": [2.8, 2.3, 1.9]}, "other_reactions": [{"equation": "O–H* + RuO₄ → O–RuO₃(OH)*", "r²SCAN+rVV10": {"top_eV": 0.74, "reaction_energy_eV": 0.54}, "notes_on_the_results": {"doubts": ["At 250 °C its product mostly falls back."]}}], "notes_on_the_results": {"doubts": ["The search for poses also met a reacted state at about -1.7 eV in r²SCAN+rVV10, below the bound molecule and every product on the surface that is given. No path to it is given, so the molecule may be held more firmly than these values and rates suggest."]}}}, "inhibitor_on_the_clean_surfaces": {"Cu(111)": {"cell": "0.88 nm², 64 atoms before the gas, 4×4 k-points and 510 eV", "whole_molecule": {"shortest_distances_Å": {"its C to the face's Cu": 2.06}, "its_most_stretched_bond": "C–C, by 14%", "bader_charge_of_the_bound_molecule_e": -0.64, "binding_energy_eV": {"r²SCAN+rVV10": -1.9, "rev-vdW-DF2": -1.41, "optB88-vdW": -1.36, "spread": "0.54 eV (28%)"}, "vibrations": "calculated", "desorption": {"log10_prefactor_per_second_at_250_C": 18.7, "log10_rate_constant_per_second": {"r²SCAN+rVV10": [-3.5, 0.7, 3.6], "rev-vdW-DF2": [2.3, 5.4, 7.5], "optB88-vdW": [3.0, 6.0, 8.0], "spread": [6.5, 5.3, 4.4]}}}, "fastest_reaction_by_r²SCAN+rVV10_at_250_C": {"equation": "hexyne → C₆H₉* + H*, by C–H scission", "doubts": ["Some of these results are doubtful; see the notes after them."], "sort": "scission of one of its C–H bonds", "lengths_at_its_top_Å": {"C–H, parting": 1.68}, "bader_charge_of_the_gas's_atoms_at_its_end_e": -0.85, "barrier_eV": {"r²SCAN+rVV10": 1.2, "rev-vdW-DF2": 1.21, "optB88-vdW": 1.3, "spread": "0.10 eV (8%)"}, "top_eV": {"r²SCAN+rVV10": -0.71, "rev-vdW-DF2": -0.2, "optB88-vdW": -0.06, "spread": "0.65 eV (92%)"}, "reaction_energy_eV": {"r²SCAN+rVV10": -1.31, "rev-vdW-DF2": -0.74, "optB88-vdW": -0.63, "spread": "0.68 eV (52%)"}, "vibrations": "calculated", "log10_prefactor_per_second_at_250_C": 13.7, "notes_on_the_results": {"doubts": ["By r²SCAN+rVV10 at 250 °C its H could return within a second, so its rate holds only if that H is carried off.", "Its reaction energy is that of a lower form of the product, to which no way was calculated."]}}, "log10_rate_of_the_fastest_reaction_per_site_per_second": {"r²SCAN+rVV10": [1.2, 3.6, 5.0], "rev-vdW-DF2": [1.0, 3.1, 2.9], "optB88-vdW": [0.0, 1.9, 1.7], "spread": [1.2, 1.7, 3.3]}}}, "inhibitor_layers": {"Cu(111)": {"form": "a layer of C₆H₉ from hexyne, held by C–Cu bonds (hexyne → C₆H₉* + ½ H₂)", "molecules_in_the_cell": 4, "molecules_per_nm2": 2.7, "height_Å": 4.5, "bonds_to_the_face": {"C–Cu": {"for_each_molecule": 7.0, "mean_Å": 2.12}}, "share_of_the_face_hidden_from_above": 0.88, "widest_opening_from_above_Å": 2.2, "widest_opening_with_one_missing_Å": 3.4, "energy_of_adding_the_first_eV": {"r²SCAN+rVV10": -0.95, "rev-vdW-DF2": -0.55, "optB88-vdW": -0.5, "spread": "0.45 eV (47%)"}}, "SiOCH": {"no_layer": "No layer was built, since by r²SCAN+rVV10 the whole molecule leaves within a second even at 100 °C, and no reaction that was found would leave a lasting product within an hour at 1 kPa and up to 400 °C."}}, "precursor_on_a_full_layer": {"Cu(111)": {"note": "These take the layer as given, though r²SCAN+rVV10 doesn't show it to stay at 150 °C.", "cell": "1.48 nm², with 168 atoms in the slab and its layer, 2×2 k-points and a cutoff of 540 eV", "doubts": ["Some of these results are doubtful; see the notes after them."], "not_searched": ["No further reaction was searched, since in the learned potential the precursor reacts freely with the face itself."], "whole_molecule": {"shortest_distances_Å": {"its O to the face's Cu": 1.93}, "height_of_its_Ru_above_the_undisturbed_layer's_highest_heavy_atom_Å": -1.6, "bader_charge_of_the_bound_molecule_e": -2.12, "binding_energy_eV": {"r²SCAN+rVV10": -3.48, "rev-vdW-DF2": -2.53, "optB88-vdW": -2.81, "spread": "0.95 eV (27%)"}, "vibrations": "estimated", "desorption": {"log10_prefactor_per_second_at_250_C": 17.0, "log10_rate_constant_per_second": {"r²SCAN+rVV10": [-24.3, -16.4, -11.0], "rev-vdW-DF2": [-13.0, -7.3, -3.4], "optB88-vdW": [-16.4, -10.0, -5.6], "spread": [11.3, 9.1, 7.6]}}}, "fastest_reaction_by_r²SCAN+rVV10_at_250_C": {"equation": "RuO₄ → RuO₃* + O*", "doubts": ["Some of these results are doubtful; see the notes after them."], "sort": "scission of its Ru–O bond", "lengths_at_its_top_Å": {"Ru–O, parting": 2.53}, "barrier_eV": {"r²SCAN+rVV10": 0.51, "rev-vdW-DF2": 0.56, "optB88-vdW": 0.63, "spread": "0.12 eV (24%)"}, "top_eV": {"r²SCAN+rVV10": -2.97, "rev-vdW-DF2": -1.97, "optB88-vdW": -2.19, "spread": "1.00 eV (34%)"}, "reaction_energy_eV": {"r²SCAN+rVV10": -3.18, "rev-vdW-DF2": -2.19, "optB88-vdW": -2.42, "spread": "0.99 eV (31%)"}, "vibrations": "from the clean face and estimated", "log10_prefactor_per_second_at_250_C": 13.2, "notes_on_the_results": {"doubts": ["By r²SCAN+rVV10 at 250 °C its product mostly falls back, so its rate rests on the assumed further step, and would be higher if that is quicker.", "The search moved inhibitors by up to 2.6 Å across the face, and the energies include that. No barrier to those moves was calculated, so the layer may block more than this shows."]}}, "log10_rate_of_the_fastest_reaction_per_site_per_second": {"r²SCAN+rVV10": [-3.4, -2.6, -2.1], "rev-vdW-DF2": [-3.9, -3.0, -2.4], "optB88-vdW": [-4.5, -3.5, -2.8], "spread": [1.1, 0.9, 0.7]}, "notes_on_the_results": {"doubts": ["The search moved inhibitors by up to 3.8 Å across the face, and the energies include that. No barrier to those moves was calculated, so the layer may block more than this shows."]}}}, "precursor_on_a_layer_with_one_molecule_missing": {"Cu(111)": {"note": "These take the layer as given, though r²SCAN+rVV10 doesn't show it to stay at 150 °C.", "cell": "1.48 nm², with 153 atoms in the slab and its layer, 2×2 k-points and a cutoff of 540 eV", "not_searched": ["No further reaction was searched, since in the learned potential the precursor reacts freely with the face itself."], "whole_molecule": {"shortest_distances_Å": {"its O to the face's Cu": 1.94}, "height_of_its_Ru_above_the_undisturbed_layer's_highest_heavy_atom_Å": -1.0, "bader_charge_of_the_bound_molecule_e": -2.13, "binding_energy_eV": {"r²SCAN+rVV10": -3.48, "rev-vdW-DF2": -2.44, "optB88-vdW": -2.64, "spread": "1.04 eV (30%)"}, "vibrations": "estimated", "desorption": {"log10_prefactor_per_second_at_250_C": 17.0, "log10_rate_constant_per_second": {"r²SCAN+rVV10": [-24.4, -16.4, -11.1], "rev-vdW-DF2": [-11.9, -6.4, -2.6], "optB88-vdW": [-14.3, -8.3, -4.3], "spread": [12.5, 10.0, 8.5]}}}, "fastest_reaction_by_r²SCAN+rVV10_at_250_C": {"equation": "RuO₄ → RuO₃* + O*", "doubts": ["Some of these results are doubtful; see the notes after them."], "sort": "scission of its Ru–O bond", "lengths_at_its_top_Å": {"Ru–O, parting": 2.55}, "barrier_eV": {"r²SCAN+rVV10": 0.01, "rev-vdW-DF2": 0.08, "optB88-vdW": 0.1, "spread": "0.09 eV"}, "top_eV": {"r²SCAN+rVV10": -3.47, "rev-vdW-DF2": -2.36, "optB88-vdW": -2.54, "spread": "1.11 eV (32%)"}, "reaction_energy_eV": {"r²SCAN+rVV10": -3.55, "rev-vdW-DF2": -2.52, "optB88-vdW": -2.69, "spread": "1.03 eV (29%)"}, "vibrations": "from the clean face and estimated", "log10_prefactor_per_second_at_250_C": 13.2, "notes_on_the_results": {"doubts": ["By r²SCAN+rVV10 at 250 °C its product mostly falls back, so its rate rests on the assumed further step, and would be higher if that is quicker, as when its parts move apart on the metal or one of them desorbs."]}}, "log10_rate_of_the_fastest_reaction_per_site_per_second": {"r²SCAN+rVV10": [1.0, 0.9, 0.9], "rev-vdW-DF2": [1.2, 1.1, 1.0], "optB88-vdW": [0.8, 0.8, 0.8], "spread": [0.4, 0.3, 0.2]}}}, "comparison": {"about": "These are calculated steps on ideal slabs, and no forecast of whether or where a film grows, even where the methods agree. A rule that we built on such steps called 22 of 50 published cases of selective deposition rightly (44%), where always saying “no selectivity” gets 25. What follows comes from the same states as the rates above. The precursor's uptake is how often an empty site gains it for at least a second. Where the bound molecule stays that long, every collision is assumed to count, less any that a calculated saddle before that state turns back. Otherwise it's the collisions times the chance of its likeliest reaction that leaves its central atom there. It has a range where a product can fall back or carry that atom off, or where the whole molecule, if it ignored its neighbours, would fill most sites but leaves within a second, as the further step that uses that state up takes a second or no time. Where r²SCAN+rVV10 has a by-product leave within that second, its calculated exit is the further step, and gives no range. By our own criterion the inhibitor stays where a lone molecule takes the layer's form within 100 s at 100 Pa, and then can't return to the gas within a second. A form that loses an H to a metal, or an acidic one to a bare metallic nitride's N or a metal's adsorbed O (whose hop to the metal is assumed), stays instead unless it's over 0.2 eV uphill in free energy, with that H adsorbed or gone as H₂ at 0.1 Pa, and always where we lack the H's energy. The layer is then taken to be complete, unless heat removes one of its molecules, or takes one over the top of a scission on a metal (other than a β hydrogen's), within a second, which may only thin it, and the precursor then has no rate. Nor has it where a form that wouldn't last crosses such a top, or loses one of two fragments other than H, sooner than it returns to the gas. Otherwise, where no form stays the surface is taken to be clean, though a few molecules may still break there, and where only another form does, whose layer wasn't calculated, the precursor has no rate. A layer is full by our own cut-off on what a further molecule gains, and a missing molecule's site is as it was before the inhibitor came. Further bonds, cross-links and reactions of a molecule's leftover ligands are left out, and only a few sorts of loss were searched. A form that has given off a by-product is assumed not to return, though on a hydroxylated oxide it might, by taking a neighbouring OH's proton.", "the_inhibitor's_fate": {"Cu(111)": {"note": "These leave out its decomposition, which has no calculated rate.", "r²SCAN+rVV10": ["stays in another form", "stays unless it decomposes", "stays unless it decomposes"], "rev-vdW-DF2": ["stays but may not fill its layer", "stays but may not fill its layer", "stays only if its by-product can't return"], "optB88-vdW": ["stays but may not fill its layer", "stays only if its by-product can't return", "stays only if its by-product can't return"]}, "SiOCH": {"r²SCAN+rVV10": ["reacts too slowly to stay", "reacts too slowly to stay", "reacts too slowly to stay"], "rev-vdW-DF2": ["reacts too slowly to stay", "reacts too slowly to stay", "reacts too slowly to stay"], "optB88-vdW": ["reacts too slowly to stay", "reacts too slowly to stay", "reacts too slowly to stay"], "HSE06-D3(BJ)": ["reacts too slowly to stay", "reacts too slowly to stay", "reacts too slowly to stay"], "ωB97M-V": ["reacts too slowly to stay", "reacts too slowly to stay", "reacts too slowly to stay"]}}, "log10_of_the_precursor's_uptake_on_Cu(111)_over_that_on_SiOCH": {"without the inhibitor": {"r²SCAN+rVV10": [13.2, 11.5, 10.2], "rev-vdW-DF2": [13.8, 11.9, 10.6], "optB88-vdW": [12.0, 10.5, 9.5], "spread": [1.8, 1.4, 1.1]}}, "at_250_C": {"the inhibitor": "By r²SCAN+rVV10, on Cu(111) the inhibitor stays unless it decomposes, and on SiOCH it reacts too slowly to stay. On Cu(111) the layer's form lasts only if the H that it loses is carried off. On Cu(111) no rate is given for the layer's loss by heat or H₂.", "without the inhibitor": "By r²SCAN+rVV10, on Cu(111) the precursor binds by 3.6 eV and stays, and is assumed to be taken up at every collision, which is an upper limit, as any barrier on its way in is left out. On SiOCH the precursor is taken up by reacting (C–H* + RuO₄ → C–(RuO₄·H)*), at about 10^-7 s⁻¹. On SiOCH a reaction whose path wasn't found could be faster. Its calculated uptake is at least tenfold faster on Cu(111) by all 3 methods."}}, "run_times": {"about": "Measured hours of all the calculations that this pair draws on, most of which other records share. A card is a GPU.", "programs": ["dft", "dft", "PET-MAD-S 1.6.0", "simple-dftd3 1.7"], "r²SCAN+rVV10": {"core_hours": 1069.07}, "rev-vdW-DF2": {"core_hours": 152.21}, "optB88-vdW": {"core_hours": 139.91}, "HSE06-D3(BJ)": {"core_hours": 0.11, "card_hours": 0.08}, "ωB97M-V": {"core_hours": 0.29, "card_hours": 0.18}, "searches, and other runs": {"core_hours": 272.0, "card_hours": 0.12}}}